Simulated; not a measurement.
{"formula": "Mg5CdO6", "space_group": "C2/m", "property": "point defect", "of": {"defect": "interstitial Cd"}, "method": {"name": "r²SCAN supercell at one k-point, searched from several starting structures in PBEsol, corrected for its size, and set against HSE06's band edges", "program": "VASP 6.6.1, with our DFT code for the band edges and the permittivity, and pydefect 0.10.1 for the correction"}, "notes": ["Charges from +2 to −2 were calculated, in a supercell of 96 atoms whose images lie 10.6 Å apart. There, at one mean-value k-point, away from Γ, VASP relaxed twelve defect structures with PBEsol, and then, with r²SCAN, the best at each charge that the defect held. A relaxation stops, often at its first step in the second functional, once it is predicted to gain under 4 meV more in the first or 8 meV in the second, and that gain is counted. One that runs out of steps may have up to 50 meV left. The size correction (after Kumagai and Oba) uses a static permittivity of 12.3 to 13.0 by axis.", "Only its likeliest places were calculated, so a lower one may have been missed. Only the nearest neighbours are listed, so longer bonds may be left out. HSE06 often makes so wide a gap too narrow, by a few tenths of an eV or, in the widest, by over 2 eV, so levels may lie further from one edge or both than is given, and one just inside the true gap may be missed. The edges' error also passes into the formation energies of charged states, and of those with a shallow or localised carrier.", "The remaining notes are on the crystal's structure and ground state.", "The gap in r²SCAN is typically 20 to 30% too narrow, by our tests."], "caution": "Some of these results are doubtful; see the notes after them.", "values": {"host_band_gap_eV": 4.55, "stable_charges": null, "transition_levels": [{"charges": "+2/+1", "above_valence_band_eV": null, "below_conduction_band_eV": null}, {"charges": "+1/0", "above_valence_band_eV": null, "below_conduction_band_eV": null}], "formation_energy_with_fermi_level_at_valence_band_top_eV": {"+2": 3.03, "+1": null, "0": 10.8, "-1": 15.8}, "formation_energy_with_fermi_level_in_mid_gap_eV": null, "growth_for_these_energies": {"favours_the_defect": "most", "chemical_potentials_from_elements_at_0_K_eV": {"Cd": 0.0}, "in_equilibrium_with": ["the phases into which the crystal would decompose, in its place", "elemental Cd"]}, "opposite_growth": {"chemical_potentials_from_elements_at_0_K_eV": {"Cd": -1.41}, "in_equilibrium_with": ["the phases into which the crystal would decompose, in its place", "O₂ gas at 1000 K and 1 bar", "solid CdO from the Materials Project"], "adds_to_formation_energy_eV": 1.41}, "unpaired_electrons": {"+2": 0, "+1": 1, "0": 0}}, "structure": {"cell": {"a": 5.284, "b": 9.145, "c": 5.275, "beta": 109.63}, "sites": [["Mg", "2a", 0, 0, 0], ["Mg", "4g", 0, 0.3331, 0], ["Mg", "4h", 0, 0.1675, 0.5], ["Cd", "2d", 0, 0.5, 0.5], ["O", "4i", 0.2371, 0, 0.7657], ["O", "8j", 0.2373, 0.1761, 0.2434]], "relaxed_in": "r²SCAN", "starting_structure": "a calculated one from the Alexandria database"}, "ground_state": {"method": "r²SCAN", "program": "our DFT code", "energy_above_hull_meV_per_atom": 55, "magnetic_order": "none"}, "notes_on_the_results": {"notes": ["Aligned by the mean electrostatic potential, HSE06's valence-band top lies 0.81 eV below r²SCAN's, and its conduction-band bottom 0.11 eV above r²SCAN's, whose gap is 3.63 eV with the supercell's settings. Unless it is said below, a deep level stays put while those edges move, so its depth changes by that edge's shift.", "The charges' crossing (+2/0) lies 3.88 eV above the valence-band top. No negative state was found to be stable in the gap (though the crossing (0/−1) lies only 0.45 eV inside the conduction band).", "At a charge of +2, it has 6 O at 2.13 to 2.57 Å and 1 Mg at 2.35 Å, and one Mg atom has moved 1.9 Å away from it. At a charge of 0, it has 4 O at 2.09 to 2.50 Å and 3 Mg at 2.32 to 2.44 Å, and one O atom has moved 1.2 Å away from it. At a charge of +1 the defect has the localised electron. 32% of its orbital is on one Cd, with 35% in all on four O nearby. The Cd's 6 bonds to O, of 2.13 to 2.57 Å, lengthen by between 0.00 and 0.33 Å. The Cd moves 0.29 Å relative to those neighbours.", "These energies put the crystal 55 meV per atom above its competing phases of other formulas, so it is taken as level with them, which narrows the chemical potentials' range or fixes them.", "The following capture's numbers are only for information, and aren't settled, since the energy of one of its two charges isn't. At a charge of +1 the defect can capture a hole from the valence-band top, which frees 3.25 eV. The atoms then move, by 4.0 amu^½ Å in mass-weighted distance, and give 1.23 eV to phonons, so the emission peaks at 2.03 eV. Of that relaxation, 0.40 eV is the correction for the cell's size, mostly for the ions' polarisation beyond it. The motion and its forces are only those within the cell. By the forces that set off that motion, the phonons' mean energy is 61 meV, and so the Huang–Rhys factor is 20. That makes the band 0.64 eV wide at half its height in the cold, and 0.71 eV at 300 K. The two states' parabolas cross 0.84 eV up, which is the classical barrier to capture without light. Any error in HSE06's gap passes into these energies.", "At a charge of +1 the electron is loosely trapped. In our tests such ones came out up to 1.1 eV deeper than in HSE06, so that charge's energy and levels aren't settled. That charge may be the lowest in mid-gap, so the energy there isn't settled.", "These numbers aren't settled, and are only for information. The charges that came out stable are +2, +1 and 0. With the Fermi level at the valence-band top, the formation energy came out at 6.28 eV at a charge of +1. A localised carrier's energy is from an orbital of the distorted cell without it, and moves with its band edge from r²SCAN to HSE06. Counted from the valence-band top, the runs put the level (+2/+1) at 3.25 eV and the level (+1/0) at 4.51 eV. In mid-gap the formation energy came out at 7.59 eV.", "With the Fermi level at the valence-band top, the formation energy is 21.12 eV at a charge of −2. By these runs that charge is never stable, and in a larger cell the defect may not keep it.", "O₂ is taken as no richer than at 1000 K and 1 bar, and all else is at 0 K. No growth is in equilibrium with so unstable a crystal. Its own atoms' chemical potentials are on average 0.05 eV higher than those that are used, and one element's may be many times that, which would shift the formation energies, but not the levels."], "on_the_method": {"known_error": "This sort of defect wasn't checked systematically, but donors' levels deeper than 0.1 eV were 0.4 eV from measured ones on average, and anion vacancies' 0.6 eV; formation energies were 0.5 eV off for Schottky and Frenkel pairs, nearly all in halides, and a like calculation of neutral oxygen vacancies was 0.8 eV off."}}, "run_times": {"this_property": ["Our DFT code, r²SCAN single point (12 atoms, 100 k-points): 6 s on 4 vCPUs (AMD EPYC).", "Our DFT code, HSE06 single point with band energies (12 atoms, 36 k-points, bands at 1 k-point): 17 s on 16 vCPUs (AMD EPYC).", "Our DFT code, r²SCAN single point with band energies (12 atoms, 180 k-points, bands at 4 k-points): 9 s on 4 vCPUs (AMD EPYC).", "Our DFT code, r²SCAN DFPT Γ-point phonons, permittivity and Born charges with their ground state (12 atoms, 100 k-points, further k-points of its own for the field's response): 24 s on 16 vCPUs (AMD EPYC).", "pydefect, finite-size charge corrections, 20 runs: 2 to 6 s each on 4 vCPUs, summing to 59 s.", "Its runs, timed or not, include those on the perfect crystal, and any on an element, but not those behind its hull of competing phases."]}}